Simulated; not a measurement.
{"formula": "BaMg2AgAu4", "space_group": "R-3m", "property": "Bader charges", "method": {"name": "r²SCAN, with Bader's analysis of the density", "program": "our DFT code", "known_error": "In our tests on over 100 crystals, our DFT code's and VASP's mean charges of an element differed by 0.01 e in the median, and by about 0.3 e at most, in perchlorates, where our DFT code's match a calculation with all the electrons."}, "notes": ["Sites are numbered by element in the order of the structure's list, and are given only where an element's atoms differ by 0.05 e or more.", "A Bader charge is not an oxidation state: in a salt it's usually smaller, and in an alloy it also counts how the atoms share the space.", "Our own script averages the atoms' charges, and gives any maximum of the density on a bond between two like atoms of a non-metal or metalloid to those atoms.", "Electrons between the atoms, as in an electride, count as an atom's unless the density has a maximum there.", "The values leave out spin–orbit coupling."], "structure": {"cell": {"a": 4.619, "c": 29.192}, "sites": [["Ba", "3a", 0, 0, 0], ["Mg", "6c", 0, 0, 0.2273], ["Ag", "3b", 0, 0, 0.5], ["Au", "6c", 0, 0, 0.127], ["Au", "6c", 0, 0, 0.4055]], "relaxed_in": "r²SCAN", "starting_structure": "a calculated one from the Alexandria database"}, "values": {"mean_charges_e": {"Ba": 1.34, "Mg": 1.59, "Ag": 0.02, "Au": -1.14}, "charges_of_unlike_sites_e": {"Au1": -1.03, "Au2": -1.24}, "mean_basin_volumes_Å3": {"Ba": 28.3, "Mg": 6.5, "Ag": 17.3, "Au": 30.3}}, "ground_state": {"method": "r²SCAN", "program": "our DFT code", "energy_above_hull_meV_per_atom": 105, "magnetic_order": "none"}, "run_times": {"this_property": ["Our DFT code, r²SCAN single point with Bader charges (8 atoms, 578 k-points): 43 s on 4 vCPUs (Intel Xeon)."]}}